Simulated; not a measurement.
{"formula": "Cr3Si", "space_group": "Pm-3n", "property": "relaxed structure and ground state", "method": {"name": "LAK", "program": "VASP 6.6.1", "in_general": "The crystal is relaxed with density functional theory in VASP, a plane-wave PAW code, using LAK, a meta-GGA functional, with spin. DFT starts from a learned potential's guess (PET-MAD or PET-OMat) where that lies near the starting structure, and from the starting structure too where the guess goes far. A few collinear magnetic orders are tried wherever a moment survives, and the relaxation keeps the starting symmetry unless such an order lowers it. All this is at 0 K, for perfectly ordered crystals, without zero-point energy, spin–orbit coupling, a Hubbard U or long-range dispersion forces. VASP gives the energies, forces and stresses, and our own optimiser moves the atoms and the cell, with the stress corrected for the finite cutoff."}, "structure": {"cell": {"a": 4.67}, "sites": [["Cr", "6c", 0.25, 0, 0.5], ["Si", "2a", 0, 0, 0]], "relaxed_in": "LAK", "starting_structure": "a measured one from the Crystallography Open Database", "before_relaxation": {"space_group": "Pm-3n", "cell": {"a": 4.555}, "sites": [["Cr", "6c", 0.25, 0, 0.5], ["Si", "2a", 0, 0, 0]]}}, "values": {"volume_Å3_per_atom": 12.73, "density_g_per_cm3": 6.0, "formation_energy_eV_per_atom": -0.007, "band_gap_eV": 0.0, "magnetic_order": "antiferromagnetic", "net_spin_moment_μB_per_formula_unit": 0.0, "largest_atomic_spin_moment_μB": 2.16}, "measured": ["Measured at an unlisted temperature: a = 4.555 Å (Arkiv foer Kemi, Mineralogi och Geologi, A 11, 1, 1933; COD 1010032). Cells that old were often given in kX units, and so may be 0.2% too short. The relaxed volume is 7.8% larger."], "notes_on_the_results": {"notes": ["Relaxed Cr₃Si: space group Pm-3n, 8 atoms in the primitive cell, 12.73 Å³ per atom, 6.00 g/cm³", "Neighbours: Cr has 10 Cr (2 at 2.34 and 8 at 2.86 Å) and 4 Si at 2.61 Å. Si has 12 Cr at 2.61 Å [icosahedron].", "Formation energy: −0.007 eV per atom, from antiferromagnetic bcc Cr (space group Im-3m) and Si (space group Fd-3m).", "Magnetism: antiferromagnetic, with no net moment. Spins are opposed in all of the Cr–Cr pairs at 2.34 Å and in half at 2.86 Å. The spins form alternating (111) layers, 1.3 Å apart. The moments within atomic spheres, whose radii are about 0.4 of each atom's shortest bond and so grow with it, are Cr ±2.16 μB.", "This is the lowest state found from 25 collinear starts. On one structure close to the final one, rougher runs with fewer k-points give the states these energies in meV per Cr, by the share of Cr–Cr pairs that are opposed: this order (all at 2.34 Å and half at 2.86 Å), −221; 2/3 at 2.34 Å and 2/3 at 2.86 Å, −84; half at 2.34 Å and half at 2.86 Å (0.9 μB on Cr), −13.0; parallel (no moment on Cr), 0. With each relaxed and with the full k-points, this state lies 125 meV per Cr below the state without moments. The list leaves out further states, from +0.2 up.", "This order strains the crystal by up to 1.0% and shifts atoms by up to 0.02 Å, which is averaged out in the structure above.", "Band gap (LAK): none, so it is a metal. The density of states at the Fermi level, averaged over about 0.1 eV, is 0.52 per eV per atom."]}, "run_times": {"this_calculation": ["VASP, LAK single point, 24 runs: from 86 s (8 atoms, 54 k-points, spin-polarised, light settings) to 97 min (16 atoms, 128 k-points, spin-polarised, light settings) on 4 vCPUs, summing to 6.6 h.", "VASP, LAK single point, 7 runs (spin-polarised): from 2.5 min (8 atoms, 500 k-points) to 59 min (16 atoms, 128 k-points, light settings) on 16 vCPUs (AMD EPYC), summing to 1.9 h.", "The learned potential PET-OMat, finite-difference Hessian to precondition DFT's relaxation, 7 runs: from 7 s to 13 s (both of those: 8 atoms) on 4 vCPUs (AMD EPYC), summing to 67 s.", "VASP, LAK relaxation, 2 runs (8 atoms, 256 k-points): 4.4 min (4 steps) and 5.5 min (3 steps) on 4 vCPUs (AMD EPYC).", "VASP, LAK relaxation, 5 runs (spin-polarised): from 5.6 min (8 atoms, 256 k-points, 4 steps) to 60 min (16 atoms, 175 k-points, 6 steps) on 16 vCPUs, summing to 2.3 h.", "VASP, LAK single point with band energies (8 atoms, 500 k-points, bands at 125 k-points, spin-polarised): 6.7 min on 16 vCPUs (Intel Xeon).", "Together these used 95 vCPU-hours."]}}